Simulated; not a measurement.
{"formula": "ReSbO2F8", "space_group": "P2_1/c", "property": "refractive index and optical absorption", "method": {"name": "r²SCAN+rVV10 by independent particles, moved to HSE06's gap, without excitons, local fields, phonons or spin–orbit coupling", "program": "dft", "known_error": "In our tests on 54 crystals with direct gaps over 1.2 eV, it missed the refractive index measured below the gap by 3% on average, while Abbe numbers were about a quarter too high, and absorption near the edge was often only half the measured."}, "notes": ["Local fields would lower the index and the absorption most for light polarised perpendicular to its chains. If p, d or f levels of Re and Sb form a band edge, spin–orbit coupling mixes them, which can brighten a weak or forbidden transition, though not one that parity forbids, and can shrink the spread between polarisations.", "The onsets share the error of HSE06's gap. In our tests on 35 oxides of early transition metals to which it gave over 4 eV, HSE06's gap was always wider than the measured one, mostly an edge of absorption, by 1.0 eV on average.", "The remaining notes are on the crystal's structure and ground state.", "The gap of a halide in r²SCAN+rVV10 is typically 25 to 35% too narrow, by our tests.", "With spin–orbit coupling a gap in r²SCAN+rVV10 is usually too narrow, so it needn't be nearer the real one than the gap without."], "caution": "Some of these results are doubtful; see the notes after them.", "values": {"refractive_index_at_long_wavelengths": 1.68, "electronic_permittivity": 2.81, "refractive_index_at_589_nm": 1.7, "refractive_index_at_589_nm_by_polarisation": {"nearly perpendicular to the bc plane": 1.65, "at 3° from c": 1.69, "along b": 1.77}, "birefringence_at_long_wavelengths": 0.11, "birefringence_at_589_nm": 0.122, "abbe_number": 38, "onset_of_direct_absorption_at_1_per_μm_eV": 5.65, "onset_above_band_gap_eV": 0.02, "onset_of_direct_absorption_at_10_per_μm_eV": 5.78, "direct_absorption_at_589_nm_per_μm": 0, "efficiency_of_an_ideal_solar_cell_0.5_μm_thick_by_direct_absorption_percent": 0.0}, "structure": {"cell": {"a": 5.381, "b": 9.828, "c": 12.243, "beta": 98.64}, "sites": [["Re", "4e", 0.3441, 0.2387, 0.2227], ["Sb", "2a", 0, 0, 0], ["Sb", "2c", 0, 0, 0.5], ["O", "4e", 0.4121, 0.1731, 0.8395], ["O", "4e", 0.4979, 0.0926, 0.2503], ["F", "4e", 0.0236, 0.1852, 0.2352], ["F", "4e", 0.0804, 0.5805, 0.6396], ["F", "4e", 0.1101, 0.0949, 0.6413], ["F", "4e", 0.2013, 0.1603, 0.0552], ["F", "4e", 0.1912, 0.6516, 0.0509], ["F", "4e", 0.2711, 0.0729, 0.4407], ["F", "4e", 0.2829, 0.5786, 0.4551], ["F", "4e", 0.4472, 0.6784, 0.861]], "relaxed_in": "r²SCAN+rVV10", "starting_structure": "a calculated one from the Materials Project"}, "ground_state": {"method": "r²SCAN+rVV10", "program": "dft", "energy_above_hull_meV_per_atom": 0, "magnetic_order": "none"}, "notes_on_the_results": {"notes": ["Every transition is moved up by 1.22 eV, which makes the least direct gap 5.64 eV, as in HSE06. That is also its band gap, to within 0.02 eV.", "The transition across r²SCAN+rVV10's least direct gap, at Γ, is weak: its Kane energy 2|p|²/m is 0.06 eV, as a mean over polarisations. That is summed over the 2 transitions within about 0.03 eV of the lowest. The first transition at that point whose mean Kane energy is 1 eV or more lies 0.30 eV higher.", "Some polarisation reaches 1 per μm at 5.64 eV, and at 6.02 eV all of them do, a spread of 0.38 eV. The first polarisation lies along b and the last at 29° from a, 90° apart.", "Up to 13 eV, the mean ε₂, smoothed by 0.1 eV, has 6 peaks, of which the lowest in energy and the most prominent are 3.4 at 6.1 eV, 3.8 at 6.7 eV, 3.0 at 8.0 eV and 4.0 at 11.2 eV.", "Spin–orbit coupling, which is left out, narrows the least direct gap by 0.15 eV, and may move the onsets by as much.", "The remaining notes are on the crystal's structure and ground state.", "The ground state's band edges weren't searched for again with spin–orbit coupling, so its gap with that may be too wide."]}, "run_times": {"this_property": ["HSE06 single point with band energies (48 atoms, 12 k-points, bands at 7 k-points): 49 s on 32 vCPUs (Intel Xeon).", "r²SCAN+rVV10 single point with independent-particle optics (48 atoms, 36 k-points, 18-point k-mesh for the optics, 355 bands, k·p interpolation between the k-points): 46 s on 16 vCPUs (AMD EPYC).", "r²SCAN+rVV10 single point with independent-particle optics (48 atoms, 36 k-points, 1 k-point for the optics, 101 empty bands): 65 s on 16 vCPUs (Intel Xeon).", "Together these used 56 vCPU-minutes."]}}